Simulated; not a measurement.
{"formula": "Tb5O4(SeO3)2Cl3", "space_group": "C2/m", "property": "barrier to an ion's migration", "of": {"ion": "Cl", "charge": -1, "mechanism": "vacancy", "path": "the easiest"}, "method": {"name": "r²SCAN in a supercell, on paths from nudged elastic bands in the learned potential PET-OMat", "program": "Our DFT code, with UPET 0.3.1 and ASE 3.30 for the paths", "known_error": "For halide vacancies in seven simple salts in our tests, plain r²SCAN missed measured barriers by about 0.15 eV on average, and made the fluorides' too low."}, "notes": ["The barrier is the least energy, above the lowest form of one isolated vacancy, at which the hops that were found join into an endless path. The energy to make the vacancy, its binding to other defects, and zero-point motion are left out.", "The supercell has 60 atoms and repeats every 9.8 Å, with the crystal's lattice held. The vacancy is made by removing Cl⁻, against a uniform background charge, so no polaron goes with it.", "The potential's own figures and the size corrections come from structures that the learned potential PET-OMat relaxed and DFT didn't. The potential was trained on PBE, and has no notion of charge.", "Each energy has its own size correction, for the strain between the defect and its periodic copies, which the potential finds in a cell of 300 atoms.", "An element's sites are numbered in the order in which the structure lists them.", "The search follows a limited number of forms and hops, and can miss a lower path.", "Fixed settings of the search for hops, unless a run says otherwise: BFGS relaxes the defect's forms to 0.015 eV/Å or for 150 steps, whichever comes first. Each hop is first relaxed halfway along, in up to 5 of the roomiest ways past the atoms in between. Only hops that may bear on a barrier, and a few more, get a band, by one of those ways. Another way gets one only if its middle lies below that band's top, so a lower way can be missed. A band starts with 5 to 9 images between its ends, and has springs of 1 eV/Å² and the improved tangent. FIRE moves it to 0.3 eV/Å or for 25 steps, and then, with its top image climbing and looser limits for the others, to 0.04 eV/Å or for 80 steps. A band that passes a resting place is split there. A top image that hasn't settled is then moved on its own, by BFGS. A hop is given up if its ends relax to other places, if over 0.12 eV/Å is left on its top image, or if an atom jumps over 2.2 Å between images. In a larger cell BFGS relaxes each form and saddle to 0.01 eV/Å or for 110 steps, with a saddle kept from moving along its unstable mode, or along its band if none is found. It counts as lost there if its fastest atom's distance to one of its 4 nearest neighbours changes by over 0.3 Å. Any band still running 120 minutes into the search is stopped, and so is any relaxation at 180 minutes.", "Fixed settings of the denser bands in PET-OMat: up to 12 hops that still have no saddle, and may decide the easiest path or the barrier that was asked for, get such bands from two starts, and keep the lower. Those have 7 to 35 images between their ends, whatever number the run has set, and springs of 5 eV/Å². FIRE moves them whole for up to 250 steps, and only then do their top images climb, by BFGS. They are given up 220 minutes into the search, and in this potential the search's other two limits on time are 180 minutes longer than usual.", "Fixed settings of DFT's correction of a hop: it takes up to 10 quasi-Newton steps, which start from the potential's force constants and move no atom over 0.2 Å. They end once the next is predicted to change the energy by under 0.02 eV, or 0.06 after the last that is allowed, and that change is added. A saddle whose first forces reach 0.15 eV/Å (rms) is also tested by a step off it, if any step is left.", "The remaining notes are on the crystal's structure and ground state.", "Tb is calculated as trivalent, with its 4f electrons held in the core, so their moment and levels are left out. Its PAW file is pslibrary's, regenerated with an added f projector that was set by agreement with VASP.", "Tb's filled 4f level can really lie above the anions' bands, and narrow the gap greatly.", "The gap in r²SCAN is usually too narrow, unless a real 4f level lies inside it."], "caution": "Some of these results are doubtful; see the notes after them.", "values": {"barrier_eV": 0.8, "path_crosses_the_crystal": "along b", "hops_calculated_in_DFT": [{"between": "Cl2 and Cl1", "length_Å": 3.68, "saddle_above_the_lowest_form_eV": 0.8}], "energy_above_the_lowest_form_eV": {"Cl2": 0.0, "Cl1": 0.46}, "neighbours_of_the_moving_ion": {"at_the_limiting_saddle": "1 Tb at 2.64 Å and 2 Se at 2.85 to 3.14 Å", "nearest_other_atom_there": "O at 3.01 Å", "nearest_Tb_there_had_they_not_moved": "2.49 Å", "nearest_Tb_when_it_is_on_its_lattice_site": "2 at 2.85 Å"}, "size_correction_in_the_barrier_eV": 0.04, "by_the_learned_potential_alone": {"barrier_eV": 0.81, "energies_along_the_limiting_hop_without_size_correction_eV": [0.01, 0.13, 0.38, 0.6, 0.75, 0.77, 0.66, 0.53, 0.48], "limiting_hop_bows_by_Å": 0.4}}, "structure": {"cell": {"a": 12.186, "b": 5.455, "c": 9.811, "beta": 90.62}, "sites": [["Tb", "2a", 0, 0, 0], ["Tb", "4i", 0.2876, 0, 0.8961], ["Tb", "4i", 0.4012, 0, 0.235], ["Se", "4i", 0.0923, 0, 0.3159], ["Cl", "2d", 0, 0.5, 0.5], ["Cl", "4i", 0.1641, 0, 0.6497], ["O", "4i", 0.2257, 0, 0.2843], ["O", "8j", 0.0563, 0.2375, 0.2048], ["O", "8j", 0.1441, 0.2543, 0.9408]], "relaxed_in": "r²SCAN", "starting_structure": "a calculated one from the Materials Project"}, "ground_state": {"method": "r²SCAN", "program": "our DFT code", "energy_above_hull_meV_per_atom": 1, "magnetic_order_without_4f_moments": "none"}, "notes_on_the_results": {"notes": ["As the potential relaxes it, without DFT, the vacancy is lowest at Cl2. It is 0.49 eV higher at Cl1.", "For the lowest vacancy and the other form, DFT's energy is that of a structure which the potential relaxed and DFT didn't, since DFT's forces on it were already small.", "On the potential's vacancy and saddle, r²SCAN found forces of 0.10 eV/Å (rms). Relaxing the saddle in r²SCAN moved atoms by up to 0.18 Å. That took 1 step for the saddle.", "Of 6 candidate hops, the potential has a finished band for 5. With no correction for the cell's size, it has the limiting hop's top at 0.77 eV. The lowest hops that this calculation left to the potential are one from Cl2 to Cl1, of 4.36 Å along [2 0 −1], with its top at 1.21 eV; one from Cl2 to Cl2, of 4.54 Å, at 1.42 eV; one from Cl2 to Cl2, of 5.45 Å along b, at 2.31 eV. Those with no finished band include one from Cl1 to Cl1, of 5.45 Å along b, whose roughly relaxed middle lies at 4.22 eV.", "By the potential alone, on structures that it relaxed and with its size corrections, joining hops into one network in the ab plane takes 0.37 eV more than its own easiest path.", "No barrier is given for all three directions, since Cl's sites don't join up in all three directions by hops of up to 6.3 Å, the longest that the search follows.", "To the potential this lattice is squeezed, with a mean pressure of 1.7 GPa, which can shift its own values.", "In the supercell the potential has 0.77 eV for the saddle that limits its own easiest path, and on the same structures, with no atom moved, a second potential, MACE-MPA-0, has 0.73 eV."]}, "run_times": {"this_property": ["The learned potential PET-OMat, relaxations and nudged elastic bands for a vacancy's hops, then single points of the smaller cell in MACE-MPA-0 (59 atoms, at least 5 paths, minima and saddles relaxed again with 299 atoms): 5.6 min on 16 vCPUs (AMD EPYC).", "The learned potential PET-OMat, finite-difference Hessian to precondition DFT's steps, 3 runs (59 atoms): 34 to 36 s each on 4 vCPUs (Intel Xeon), summing to 1.8 min.", "Our DFT code, r²SCAN single point, 4 runs (59 atoms, 1 k-point, charged cell): 19 to 27 s each on 4 vCPUs (AMD EPYC), summing to 98 s.", "Together these used 1.7 vCPU-hours."]}}